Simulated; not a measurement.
{"formula": "MgP2", "space_group": "Cmce", "property": "electric field gradients and quadrupole couplings", "method": {"name": "r²SCAN", "program": "dft", "known_error": "In our tests on 74 crystals, 83 quadrupole couplings of various elements lay typically 10% from the measured ones, and within 25% four times in five, though small ones can be far off."}, "notes": ["The gradients are for atoms at rest. Vzz is the tensor's principal value of largest size. A coupling is the size of eQVzz/h, for the isotope's tabulated quadrupole moment Q (Stone, IAEA, INDC(NDS)-0833, 2021). A site's number counts its element's sites in the structure's order."], "caution": "Some of these results are doubtful; see the notes after them.", "structure": {"cell": {"a": 7.445, "b": 8.331, "c": 10.891}, "sites": [["Mg", "4a", 0, 0, 0], ["Mg", "8f", 0, 0.1859, 0.357], ["P", "8f", 0, 0.2212, 0.6141], ["P", "16g", 0.2303, 0.0632, 0.6501]], "relaxed_in": "r²SCAN", "starting_structure": "a guess, made by putting other elements into another crystal's structure, and relaxing or resizing it with learned potentials"}, "values": {"sites": {"Mg1": {"Vzz_1e21_V_per_m2": -0.28, "asymmetry": 0.9, "Vzz_axis": "along a", "isotope": "25Mg", "quadrupole_coupling_size_MHz": 1.33, "highest_NQR_line_MHz": 0.359}, "Mg2": {"Vzz_1e21_V_per_m2": 0.194, "asymmetry": 0.98, "isotope": "25Mg", "quadrupole_coupling_size_MHz": 0.935, "highest_NQR_line_MHz": 0.248}, "P1": {"Vzz_1e21_V_per_m2": -9.74, "asymmetry": 0.68}, "P2": {"Vzz_1e21_V_per_m2": -9.76, "asymmetry": 0.74}}}, "ground_state": {"method": "r²SCAN", "program": "dft", "energy_above_hull_meV_per_atom": 66, "magnetic_order": "none"}, "notes_on_the_results": {"notes": ["Where the asymmetry is near 1, Vzz's sign and axis say little.", "The remaining notes are on the crystal's structure and ground state.", "Another structure of this formula, one built by analogy with a form of ZnP₂, in space group P4_32_12, lies 5 meV per atom below the crystal.", "At its size, the gap in r²SCAN is typically 20 to 40% too narrow, by our tests, and can be under half the real one."]}, "run_times": {"this_property": ["r²SCAN single point with electric field gradients (18 atoms, 144 k-points): 12 s on 4 vCPUs (AMD EPYC)."]}}